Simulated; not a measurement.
{"formula": "BaCa3Rh", "space_group": "P1", "property": "plasma frequency and Fermi velocity", "method": {"name": "r²SCAN", "program": "The DFT code and BoltzTraP2 26.3.1", "known_error": "In our tests on 28 metals, its plasma frequencies missed the measured ones by 13% in the median and were mostly too high, most of all in the magnets Fe and FeSn, at 1.7 and 2.6 times the measured."}, "notes": ["BoltzTraP2 interpolated the bands from 2138 irreducible k-points. The sums over the Fermi surface are at 300 K, without spin–orbit coupling. The plasma frequency is Drude's, unscreened. All electrons are taken to have one mean free path λ, which isn't calculated. Correlations that make electrons heavier are left out."], "structure": {"cell": {"a": 6.994, "b": 7.814, "c": 8.025, "alpha": 65.72, "beta": 76.95, "gamma": 72.04}, "sites": [["Ba", "1a", 0, 0, 0], ["Ba", "1a", 0.4333, 0.0626, 0.2416], ["Ca", "1a", 0.4123, 0.5188, 0.3305], ["Ca", "1a", 0.4301, 0.5569, 0.7916], ["Ca", "1a", 0.4997, 0.0874, 0.7024], ["Ca", "1a", 0.8961, 0.4853, 0.0144], ["Ca", "1a", 0.9272, 0.3462, 0.5052], ["Ca", "1a", 0.9572, 0.8067, 0.5407], ["Rh", "1a", 0.1712, 0.407, 0.7061], ["Rh", "1a", 0.7416, 0.1882, 0.329]], "relaxed_in": "r²SCAN", "starting_structure": "a calculated one from the Alexandria database"}, "values": {"plasma_frequency_eV": 1.87, "rms_fermi_velocity_1e5_m_per_s": 2.71, "resistivity_times_mean_free_path_1e-16_ohm_m2": 41.0, "lowest_plasma_frequency_eV": 1.48, "highest_plasma_frequency_eV": 2.08, "resistivity_times_mean_free_path_along_best_axis_1e-16_ohm_m2": 35.1, "resistivity_times_mean_free_path_along_worst_axis_1e-16_ohm_m2": 57.9}, "ground_state": {"method": "r²SCAN", "program": "dft", "energy_above_hull_meV_per_atom": 39, "magnetic_order": "none"}, "notes_on_the_results": {"notes": ["The plasma frequency is 2.08 eV at 4° from b, 1.98 at 15° from the normal to the ab plane and 1.48 at 9° from the normal to the bc plane, with a root mean square of 1.87. On their own k-mesh, these sums have 0.69 states per eV and atom at the Fermi level.", "The resistivity times λ is 35.1 × 10⁻¹⁶ Ω m² at 6° from [011], 36.5 at 11° from [01−1] and 57.9 at 10° from the normal to the bc plane, with a harmonic mean of 41.0."]}, "run_times": {"this_property": ["r²SCAN single point with band energies, 8 runs (10 atoms, 150 k-points): from 36 s (bands at 772 k-points) to 2.1 min (bands at 1,069 k-points) on 16 vCPUs, summing to 9.9 min.", "BoltzTraP2, band interpolation and Boltzmann transport, 4 runs (10 atoms, 6 bands): from 1 s (106 irreducible k-points) to 11 s (2,138 irreducible k-points) on 4 vCPUs (AMD EPYC), summing to 15 s.", "Together these used 2.7 vCPU-hours."]}}